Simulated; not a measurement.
{"formula": "BaCa(CO3)2", "space_group": "P2_1/m", "property": "point defect", "of": {"defect": "interstitial O"}, "method": {"name": "r²SCAN supercell at one k-point, searched from several starting structures in PBEsol, relaxed in VASP, given its energies by single points in our DFT code, corrected for its size, and set against HSE06's band edges", "program": "VASP 6.6.1 for the supercells' structures, with our DFT code for their energies, our DFT code for the band edges and the permittivity, and pydefect 0.10.1 for the correction", "known_error": "This sort of defect wasn't checked systematically, but donors' levels deeper than 0.1 eV were 0.4 eV from measured ones on average, and anion vacancies' 0.6 eV; formation energies were 0.5 eV off for Schottky and Frenkel pairs, nearly all in halides, and a like calculation of neutral oxygen vacancies was 0.8 eV off. All those tests but the oxygen vacancies' had VASP's energies for the supercells, and not our DFT code's. The cells weren't relaxed again in our DFT code, which would usually change the energies only slightly. A capture's relaxation and emission peak are more sensitive to that."}, "notes": ["Charges from 0 to −2 were calculated, in a supercell of 80 atoms whose images lie 10.3 Å apart. There, at one mean-value k-point, away from Γ, VASP relaxed nine defect structures with PBEsol, and then, with r²SCAN, the best at each charge that the defect held. A relaxation stops, often at its first step in the second functional, once it is predicted to gain under 4 meV more in the first or 8 meV in the second, and that gain is counted. One that runs out of steps may have up to 50 meV left. The size correction (after Kumagai and Oba) uses a static permittivity of 7.4 to 9.6 by axis.", "Each charge's spin was chosen in PBEsol, at a k-point that splits degenerate levels, so a higher one may be the true one. Only its likeliest places were calculated, so a lower one may have been missed. Only the nearest neighbours are listed, so longer bonds may be left out. HSE06 often makes so wide a gap too narrow, by a few tenths of an eV or, in the widest, by over 2 eV, so levels may lie further from one edge or both than is given, and one just inside the true gap may be missed. The edges' error also passes into the formation energies of charged states, and of those with a shallow or localised carrier.", "The remaining notes are on the crystal's structure and ground state.", "The gap in r²SCAN is typically 20 to 30% too narrow, by our tests."], "values": {"host_band_gap_eV": 6.72, "stable_charges": [0, -2], "further_charges_may_be_stable": true, "transition_levels": [{"charges": "0/-2", "above_valence_band_eV": 2.39, "below_conduction_band_eV": 4.34}], "formation_energy_with_fermi_level_at_valence_band_top_eV": {"0": 2.6, "-1": 5.03, "-2": 7.37}, "formation_energy_with_fermi_level_in_mid_gap_eV": 0.65, "growth_for_these_energies": {"favours_the_defect": "most", "chemical_potentials_from_elements_at_0_K_eV": {"O": -1.1}, "in_equilibrium_with": ["O₂ gas at 1000 K and 1 bar"]}, "opposite_growth": {"chemical_potentials_from_elements_at_0_K_eV": {"O": -2.88}, "in_equilibrium_with": ["elemental C", "solid BaCO₃ from the Materials Project", "solid CaO from the Materials Project"], "adds_to_formation_energy_eV": 1.78}, "capture_of_a_carrier": {"charge_before": 0, "captures": "electron", "zero_phonon_line_eV": 4.3, "relaxation_energy_eV": null, "mean_phonon_energy_meV": null, "huang_rhys_factor": null, "classical_barrier_to_nonradiative_capture_eV": null, "emission_peak_if_radiative_eV": null, "emission_width_at_300_K_eV": null}}, "structure": {"cell": {"a": 6.541, "b": 5.249, "c": 8.094, "beta": 106.21}, "sites": [["Ba", "2e", 0.2102, 0.25, 0.3518], ["Ca", "2e", 0.3038, 0.25, 0.8767], ["C", "2e", 0.7478, 0.25, 0.399], ["C", "2e", 0.7531, 0.25, 0.8854], ["O", "2e", 0.64, 0.25, 0.5085], ["O", "2e", 0.9374, 0.25, 0.8638], ["O", "4f", 0.1923, 0.5382, 0.6538], ["O", "4f", 0.3475, 0.5394, 0.1064]], "relaxed_in": "r²SCAN", "starting_structure": "a measured one from the Crystallography Open Database"}, "ground_state": {"method": "r²SCAN", "program": "our DFT code", "energy_above_hull_meV_per_atom": 0, "magnetic_order": "none"}, "notes_on_the_results": {"notes": ["Aligned by the mean electrostatic potential, HSE06's valence-band top lies 0.87 eV below r²SCAN's, and its conduction-band bottom 0.47 eV above r²SCAN's, whose gap is 5.38 eV with the supercell's settings. Unless it is said below, a deep level stays put while those edges move, so its depth changes by that edge's shift.", "The formation energies and levels are from single points in our DFT code with r²SCAN, at the same k-point, on the structures that VASP relaxed: the perfect cell's and the defect's at charges of 0, −1 and −2. The elements' energies are our DFT code's too, as the chemical potentials are. The structures, the spins, the orbitals that decide which states count and the relaxation that follows a capture are VASP's. So are r²SCAN's own gap and band edges above, and the energy by which the perfect crystal traps a carrier, which therefore compares only roughly with the energies here.", "The level (0/−2) takes more than one electron at once, but there the charge −1 lies 0.04 eV higher, so near that a negative U isn't shown.", "At a charge of −2, it has 1 C at 1.38 Å. At a charge of 0, it has 1 C at 1.36 Å and 1 O at 1.46 Å, and 2 O atoms have moved 0.7 to 0.8 Å away from it.", "From its element at 0 K, whatever else that would form, it costs 1.10 eV less.", "At a charge of 0 the defect can capture an electron from the conduction-band bottom, which frees 4.30 eV. The energy that the atoms then give to phonons is uncertain, since before they move the captured carrier may lie partly in a band, so it isn't given, and nor is what follows from it. Any error in HSE06's gap passes into these energies. This capture is at the level (0/−1), 2.43 eV above the valence-band top and 4.30 eV below the conduction-band bottom. That isn't among the levels above, since the state at a charge of −1 misses being stable by 0.04 eV where it comes nearest. In that state, with one unpaired electron and 92% of the atoms' spin on two O, it has 1 C at 1.39 Å. The electron is taken from its band's edge, though by this method it first traps itself in this crystal, by 1.86 eV, which would lower the zero-phonon line by as much.", "No run was made at a positive charge, since the search stops where PBEsol shows no level of the defect's own for more holes, so such a state isn't ruled out.", "O₂ is taken as no richer than at 1000 K and 1 bar, and all else is at 0 K. With the Fermi level less than 3.04 eV below the conduction-band bottom its energy is below zero, so it would form until it had pushed the Fermi level back."]}, "run_times": {"this_property": ["Our DFT code, r²SCAN single point, 5 runs: from 9 s (20 atoms, 36 k-points) to 45 s (81 atoms, 1 k-point, spin-polarised, charged cell) on 4 vCPUs, summing to 2.2 min.", "Our DFT code, HSE06 single point with band energies (20 atoms, 24 k-points, bands at 2 k-points): 53 s on 16 vCPUs (AMD EPYC).", "Our DFT code, r²SCAN single point with band energies (20 atoms, 72 k-points, bands at 4 k-points): 15 s on 4 vCPUs (AMD EPYC).", "Our DFT code, r²SCAN DFPT Γ-point phonons, permittivity and Born charges with their ground state (20 atoms, 36 k-points, further k-points of its own for the field's response): 36 s on 16 vCPUs (AMD EPYC).", "pydefect, finite-size charge corrections, 11 runs: 2 to 3 s each on 4 vCPUs, summing to 23 s.", "Its runs, timed or not, include those on the perfect crystal, and any on an element, but not those behind its hull of competing phases."]}}